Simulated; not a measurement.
{"formula": "GaZr3N2", "space_group": "P6_3/mmc", "property": "orbital make-up of the electronic states", "method": {"name": "r²SCAN, with Löwdin's projections of the states", "program": "our DFT code", "known_error": "In our tests on 61 crystals, our DFT code and VASP agreed within 0.05 eV on a centre and 1 point on a share nine times in ten, but another choice of orbitals often changes a share by 10 to 60% of itself, and typically moves a centre by 0.1 eV, or by 0.3 for an early metal's d and 0.7 for a metal's p."}, "notes": ["Our DFT code projects the states on free atoms' orbitals, made orthogonal by Löwdin's method, and our own script averages over energy, so counts and shares are approximate.", "A shell's centre is the mean energy of the middle 80% of its filled states, over all its element's atoms, and its marks are the means around their 10% and 90% points. Its count includes its share of the bonds, so a formally empty shell has one too.", "What a shell has below the lowest energy that is counted, as in the 2s bands of N, O and F, is left out, so its count can be short.", "Energies are from the Fermi level, and states are counted down to −12 eV, or −17 for Ga 4s. A shell may have gaps between its marks, so its centre is a mean and needn't be a level. Weight in a distant band can pull a mark far out, and the centre too.", "Densities of states are of both spins, and are converged to about 5%, except beside narrow peaks and in dips. Those at the Fermi level are averaged over about 0.1 eV, so beside a steep edge they take in its tail.", "The rest of the states lies in shells that aren't named, such as most elements' outer s, or in no orbital, as between the atoms. Most metals' empty p shells aren't projected on, so their neighbours' counts and shares take in part of that weight."], "values": {"filled_shells": {"Ga 4s": {"electrons_per_atom": 1.2, "centre_eV": -5.97, "lower_mark_eV": -8.2, "upper_mark_eV": -3.4}, "Ga 4p": {"electrons_per_atom": 2.2, "centre_eV": -2.23, "lower_mark_eV": -6.3, "upper_mark_eV": -0.9}, "Zr 4d": {"electrons_per_atom": 2.7, "centre_eV": -3.04, "lower_mark_eV": -6.1, "upper_mark_eV": -0.3}, "N 2p": {"electrons_per_atom": 4.1, "centre_eV": -5.09, "lower_mark_eV": -6.3, "upper_mark_eV": -3.7}}, "states_at_the_fermi_level_per_eV_per_atom": 0.46, "mean_states_per_eV_per_atom_in_ranges_from_the_fermi_level": {"−1.5 to 0 eV": 0.44, "−0.3 to 0 eV": 0.62, "0 to 0.3 eV": 0.29, "0 to 1.5 eV": 0.33}, "shares_at_the_fermi_level_percent": {"Zr 4d": 84, "N 2p": 8, "Ga 4p": 4, "the rest": 4}, "states_at_the_fermi_level_per_eV_per_atom_of_its_element": {"Ga 4s": 0.01, "Ga 4p": 0.12, "Zr 4d": 0.77, "N 2p": 0.1}}, "structure": {"cell": {"a": 3.24, "c": 19.42}, "sites": [["Ga", "2b", 0, 0, 0.25], ["Zr", "2a", 0, 0, 0], ["Zr", "4f", "1/3", "2/3", 0.1355], ["N", "4f", "1/3", "2/3", 0.5675]], "relaxed_in": "r²SCAN", "starting_structure": "a calculated one from the Open Quantum Materials Database"}, "ground_state": {"method": "r²SCAN", "program": "our DFT code", "energy_above_hull_meV_per_atom": 65, "magnetic_order": "none"}, "notes_on_the_results": {"notes": ["Within 1.5 eV of the Fermi level the density of states, per eV and atom and averaged over about 0.1 eV, is highest (0.66) at −0.20 eV. It stays above half of that from −0.47 to +0.13 eV. Within 1.5 eV of the Fermi level it is lowest (0.19) at +0.35 eV."]}, "run_times": {"this_property": ["Our DFT code, r²SCAN single point with density of states (12 atoms, 507 k-points, 2,116-point k-mesh for the density of states): 14 s on 16 vCPUs (AMD EPYC)."]}}